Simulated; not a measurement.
{"formula": "CaNiGa", "space_group": "Pnma", "property": "orbital make-up of the electronic states", "method": {"name": "r²SCAN, with Löwdin's projections of the states", "program": "our DFT code", "known_error": "In our tests on 61 crystals, our DFT code and VASP agreed within 0.05 eV on a centre and 1 point on a share nine times in ten, but another choice of orbitals often changes a share by 10 to 60% of itself, and typically moves a centre by 0.1 eV, or by 0.3 for an early metal's d and 0.7 for a metal's p."}, "notes": ["Our DFT code projects the states on free atoms' orbitals, made orthogonal by Löwdin's method, and our own script averages over energy, so counts and shares are approximate.", "A shell's centre is the mean energy of the middle 80% of its filled states, over all its element's atoms, and its marks are the means around their 10% and 90% points. Its count includes its share of the bonds, so a formally empty shell has one too.", "Energies are from the Fermi level, and states are counted down to −12 eV, or −17 for Ga 4s and Ga 4p. A shell may have gaps between its marks, so its centre is a mean and needn't be a level. Weight in a distant band can pull a mark far out, and the centre too.", "Densities of states are of both spins, and are converged to about 5%, except beside narrow peaks and in dips. Those at the Fermi level are averaged over about 0.1 eV, so beside a steep edge they take in its tail.", "The rest of the states lies in shells that aren't named, such as most elements' outer s, or in no orbital, as between the atoms. Most metals' empty p shells aren't projected on, so their neighbours' counts and shares take in part of that weight.", "The empty d shell of Ca is projected on for the shares, and not for the counts.", "The d shell of Ca is wide enough to take in part of the neighbours' states, so its weight at the Fermi level can be too high."], "caution": "The crystal's structure or ground state is in some doubt; see the notes after the results.", "structure": {"cell": {"a": 7.202, "b": 4.415, "c": 6.868}, "sites": [["Ca", "4c", 0.0157, 0.25, 0.1865], ["Ni", "4c", 0.3497, 0.25, 0.9242], ["Ga", "4c", 0.1863, 0.25, 0.6047]], "relaxed_in": "r²SCAN", "starting_structure": "a guess, made by putting other elements into another crystal's structure, and relaxing or resizing it with learned potentials"}, "values": {"filled_shells": {"Ni 3d": {"electrons_per_atom": 9.0, "centre_eV": -1.64, "lower_mark_eV": -2.5, "upper_mark_eV": -0.9}, "Ga 4s": {"electrons_per_atom": 1.5, "centre_eV": -6.38, "lower_mark_eV": -7.8, "upper_mark_eV": -2.7}, "Ga 4p": {"electrons_per_atom": 2.8, "centre_eV": -2.2, "lower_mark_eV": -4.1, "upper_mark_eV": -0.3}}, "states_at_the_fermi_level_per_eV_per_atom": 0.52, "mean_states_per_eV_per_atom_in_ranges_from_the_fermi_level": {"−1.5 to 0 eV": 1.18, "−0.3 to 0 eV": 0.69, "0 to 0.3 eV": 0.42, "0 to 1.5 eV": 0.5}, "shares_at_the_fermi_level_percent": {"Ga 4p": 38, "Ni 3d": 30, "Ca 3d": 21, "Ga 4s": 2, "the rest": 8}, "states_at_the_fermi_level_per_eV_per_atom_of_its_element": {"Ca 3d": 0.33, "Ni 3d": 0.47, "Ga 4s": 0.031, "Ga 4p": 0.6}}, "ground_state": {"method": "r²SCAN", "program": "our DFT code", "energy_above_hull_meV_per_atom": 47, "magnetic_order": "none"}, "notes_on_the_results": {"notes": ["Within 1.5 eV of the Fermi level the density of states, per eV and atom and averaged over about 0.1 eV, is highest (3.50) at −1.45 eV. It stays above half of that from −1.73 to −1.18 eV, which reaches beyond those 1.5 eV. Within 1.5 eV of the Fermi level it is lowest (0.31) at the upper end of that range.", "The remaining notes are on the crystal's structure and ground state.", "Another structure of this formula, one from Alexandria in space group P4/nmm, lies 20 meV per atom below the crystal."]}, "run_times": {"this_property": ["Our DFT code, r²SCAN single point with density of states, 2 runs (12 atoms, 200 k-points, 1,350-point k-mesh for the density of states): 47 to 52 s each on 16 vCPUs (Intel Xeon).", "Of these, the runs added for the analysis of the shells (methods run: r²SCAN) used 13 vCPU-minutes.", "Of these, the runs added for the analysis of the Fermi level (methods run: r²SCAN) used 14 vCPU-minutes.", "A calculation may also rest on runs that weren't added for it."]}}